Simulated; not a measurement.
{"formula": "TlAg2RuBr8", "space_group": "P2/m", "property": "one free layer's structure and bands, and the energy to peel it off the crystal", "method": {"name": "r²SCAN+rVV10", "program": "dft", "known_error": "Layers with moments or a Hubbard U are all but untested against measurement, and in our tests of r²SCAN+rVV10 on others its exfoliation energies lay within the wide scatter of measurements for three crystals and 35% under the one measurement for a fourth, and of gapless layers only graphene has been compared, whose work function it put 0.3 eV too low."}, "notes": ["The layer's values leave out spin–orbit coupling.", "The free layer keeps the order of spins that it has within the crystal, and no other was tried.", "Without a Hubbard U, r²SCAN can turn an insulating oxide or halide with moments into a metal, so the real layer may have a gap.", "The shortest contact between the crystal's layers is Br–Br.", "The layer was relaxed with about 14 Å of vacuum between its images, keeping its symmetry, and wasn't tested for distortions or unstable vibrations. Its cell is converged to about 0.3% by its stress, with any steps made between relaxations in fixed cells.", "The space group and the ground state are the bulk crystal's, as are the sizes of the errors in the later notes, though their warnings about the method hold for the layer too.", "The remaining notes are on the crystal's structure and ground state.", "Without a U, r²SCAN+rVV10 can turn an insulating oxide or halide with moments into a metal.", "The magnetic orders were compared without spin–orbit coupling, which is strong on Ru, and can change which is lowest.", "r²SCAN+rVV10 can give a metal moments that are too large, or that the real one lacks, and can choose the wrong order."], "values": {"exfoliation_energy_meV_per_Å2": 14.2, "exfoliation_energy_meV_per_atom": 65, "layer_band_gap_eV": 0.0, "layer_work_function_eV": 5.93, "layer_magnetic_order": "antiferromagnetic", "layer_thickness_between_outermost_nuclei_Å": 3.13, "layer_strain_when_freed_percent": {"least": -0.5, "greatest": -0.1}, "layer_spacing_in_the_crystal_Å": 5.96, "shortest_contact_between_layers_Å": 3.74}, "structure": {"free_layer": {"layer_group_in_its_standard_setting": "p2/m11", "cell": {"a": 6.987, "b": 15.778, "gamma": 90.0}, "columns": ["element", "x", "y", "height_Å", "moment_within_its_sphere_μB"], "atoms": [["Tl", 0.0, 0.25, 0.0, 0.0], ["Tl", 0.0, 0.75, 0.0, 0.0], ["Ag", 0.5, 0.1268, 0.0, 0.06], ["Ag", 0.5, 0.3732, 0.0, -0.06], ["Ag", 0.5, 0.6268, 0.0, -0.06], ["Ag", 0.5, 0.8732, 0.0, 0.06], ["Ru", 0.0, 0.0, 0.0, 0.49], ["Ru", 0.0, 0.5, 0.0, -0.49], ["Br", 0.6654, 0.25, -1.567, 0.0], ["Br", 0.6654, 0.75, -1.567, 0.0], ["Br", 0.1352, 0.1118, -1.515, 0.0], ["Br", 0.1352, 0.3882, -1.515, 0.0], ["Br", 0.1352, 0.6118, -1.515, 0.0], ["Br", 0.1352, 0.8882, -1.515, 0.0], ["Br", 0.7003, 0.0, -1.326, 0.08], ["Br", 0.7003, 0.5, -1.326, -0.08], ["Br", 0.2997, 0.0, 1.326, 0.08], ["Br", 0.2997, 0.5, 1.326, -0.08], ["Br", 0.8648, 0.1118, 1.515, 0.0], ["Br", 0.8648, 0.3882, 1.515, 0.0], ["Br", 0.8648, 0.6118, 1.515, 0.0], ["Br", 0.8648, 0.8882, 1.515, 0.0], ["Br", 0.3346, 0.25, 1.567, 0.0], ["Br", 0.3346, 0.75, 1.567, 0.0]], "relaxed_in": "r²SCAN+rVV10"}, "bulk_crystal": {"cell": {"a": 6.414, "b": 7.93, "c": 6.994, "beta": 111.63}, "sites": [["Tl", "1a", 0, 0, 0], ["Ag", "2k", 0, 0.2492, 0.5], ["Ru", "1b", 0, 0.5, 0], ["Br", "2m", 0.2577, 0, 0.7482], ["Br", "2n", 0.2221, 0.5, 0.7757], ["Br", "4o", 0.2533, 0.2774, 0.2202]], "relaxed_in": "r²SCAN+rVV10", "starting_structure": "a calculated one from the Alexandria database"}}, "ground_state": {"method": "r²SCAN+rVV10", "program": "dft", "energy_above_hull_meV_per_atom": 1, "magnetic_order": "antiferromagnetic"}, "notes_on_the_results": {"notes": ["The layer's bands touch or nearly do, so in this method any gap is under 0.05 eV.", "The cell given is the layer's magnetic one, with 2 times the area of its chemical cell."]}, "run_times": {"this_property": ["r²SCAN+rVV10 single point, 10 runs (24 atoms, spin-polarised): from 37 s (32 k-points, cell with vacuum) to 6.1 min (352 k-points) on 16 vCPUs (AMD EPYC), summing to 35 min.", "r²SCAN+rVV10 relaxation in a fixed cell, 4 runs (24 atoms, 32 k-points, spin-polarised, cell with vacuum): from 45 s (6 steps) to 72 s (5 steps) on 16 vCPUs (AMD EPYC), summing to 4.0 min.", "r²SCAN+rVV10 single point with band energies, 2 runs (24 atoms, 32 k-points, spin-polarised, cell with vacuum): 66 s (bands at 42 k-points) and 1.9 min (bands at 62 k-points) on 16 vCPUs (AMD EPYC).", "Together these used 11 vCPU-hours."]}}